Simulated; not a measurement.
{"formula": "LaRhGa2", "space_group": "Cmmm", "property": "relaxed structure and formation energy", "method": {"name": "r²SCAN", "program": "dft", "known_error": "On alloys and other crystals with few anions or none in our tests, it missed measured formation enthalpies by 0.05 eV per atom and volumes by 1.5% on average. Its competing phases and elements may have used any of our builds. Put on one zero, their energies agreed within 0.13 meV per atom in nine of ten, but about one magnetic run in fifty ended in another state."}, "notes": ["A learned potential took the relaxation's first steps, and DFT finished it. No distortion of lower symmetry was looked for, except any that an order of spins or orbitals brings, so the crystal may be unstable against one.", "The hull is built from a list of measured and predicted phases of these elements, in the same method. Most of those were relaxed by a learned potential and then loosely by DFT, which in a few left the potential's cell as it was.", "In our tests the cohesive energies of 22 transition metals missed by 0.4 eV per atom on average, and a compound carries its elements' errors in proportion.", "The states at the Fermi level are averaged over about 0.1 eV.", "A label such as Ga1 counts that element's sites, in the structure's order.", "The formation energy is relative to double hcp La, fcc Rh and α-Ga."], "structure": {"cell": {"a": 4.224, "b": 18.565, "c": 4.251}, "sites": [["La", "4i", 0, 0.3564, 0], ["Rh", "4j", 0, 0.0759, 0.5], ["Ga", "2a", 0, 0, 0], ["Ga", "2c", 0.5, 0, 0.5], ["Ga", "4j", 0, 0.2122, 0.5]], "relaxed_in": "r²SCAN", "before_relaxation": {"source": "a calculated one, made by putting other elements into a structure from the Materials Project or the Crystallography Open Database and relaxing it with the learned potential PET-OMat", "space_group": "Cmmm", "cell": {"a": 4.276, "b": 18.662, "c": 4.252}, "sites": [["La", "4i", 0, 0.3577, 0], ["Rh", "4j", 0, 0.0759, 0.5], ["Ga", "2a", 0, 0, 0], ["Ga", "2c", 0.5, 0, 0.5], ["Ga", "4j", 0, 0.2114, 0.5]]}}, "values": {"formation_energy_eV_per_atom": -0.829, "energy_above_hull_meV_per_atom": 41, "cohesive_energy_eV_per_atom": 4.59, "band_gap_eV": 0.0, "states_at_fermi_level_per_eV_per_atom": 0.68, "unenhanced_sommerfeld_coefficient_mJ_per_K2_per_mol_of_atoms": 1.6, "density_g_per_cm3": 7.6, "volume_Å3_per_atom": 20.83, "magnetic_order": "none", "dimensions_of_bonding": 3, "is_polar": false, "nearest_neighbours_Å": {"Rh–Ga": 2.53, "La–Rh": 3.25}, "neighbours": {"La": "4 Rh at 3.25 Å and 10 Ga at 3.26 to 3.42 Å", "Rh": "5 Ga (1 at 2.53, 2 at 2.54 and 2 at 2.55 Å), 1 Rh at 2.82 Å and 4 La at 3.25 Å", "Ga1": "4 Rh at 2.55 Å, 4 Ga at 3.00 Å and 4 La at 3.40 Å", "Ga2": "4 Rh at 2.54 Å, 4 Ga at 3.00 Å and 4 La at 3.41 Å", "Ga3": "1 Rh at 2.53 Å, 2 Ga at 2.54 Å and 6 La (4 at 3.26 and 2 at 3.42 Å)"}, "lowest_mixture_of_other_formulas": [{"formula": "LaRh2Ga2", "space_group": "I4/mmm", "share_of_atoms": 0.625, "formation_energy_eV_per_atom": -0.9, "structure_is_from": "OQMD"}, {"formula": "LaGa2", "space_group": "P6/mmm", "share_of_atoms": 0.375, "formation_energy_eV_per_atom": -0.819, "structure_is_from": "the Materials Project"}], "energy_above_that_mixture_meV_per_atom": 41}, "notes_on_the_results": {"notes": ["Another structure of this formula, one built by analogy with a form of LaRhIn₂, in space group Cmcm, lies 16 meV per atom above the crystal.", "No lower state came from starting with parallel or opposed spins."]}, "run_times": {"relaxation_and_ground_state": ["The learned potential PET-MAD, first guess at the structure, which DFT may not use (8 atoms): 15 s on 4 vCPUs (AMD EPYC).", "r²SCAN single point, 10 runs (8 atoms): from 9 s (200 k-points, light settings) to 24 s (216 k-points, spin-polarised, light settings) on 4 vCPUs (AMD EPYC), summing to 2.4 min.", "r²SCAN single point, 4 runs (16 atoms, spin-polarised, light settings): from 12 s (144 k-points) to 17 s (135 k-points) on 16 vCPUs (AMD EPYC), summing to 58 s.", "r²SCAN relaxation (8 atoms, 280 k-points, 6 steps): 8 s on 16 vCPUs (AMD EPYC).", "r²SCAN single point with band energies (8 atoms, 270 k-points, bands at 254 k-points): 21 s on 16 vCPUs (AMD EPYC).", "Together these used 34 vCPU-minutes."]}}